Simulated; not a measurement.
{"formula": "Tl2CdSe4", "space_group": "I-4", "property": "effective masses", "method": {"name": "r²SCAN+rVV10 without spin–orbit coupling or phonons, as the bare bands' conductivity masses, averaged over each edge's carriers at 300 K", "program": "The DFT code and BoltzTraP2 26.3.1", "known_error": "Without spin–orbit coupling, masses in compounds of Tl, Pb, Bi, Po or At can be far off, and in our tests on two lead chalcogenides were about four times the measured ones or more."}, "notes": ["A carrier's mass is the harmonic mean over directions.", "The distance to the next band is the least at one k-point, among the states within 0.1 eV of the edge.", "Spin–orbit coupling on its heavy atoms can change the masses markedly.", "Spin–orbit coupling splits a degenerate valence top, and can make the holes' density-of-states mass lighter.", "The remaining notes are on the crystal's structure and ground state.", "With spin–orbit coupling a gap in r²SCAN+rVV10 is usually too narrow, so it needn't be nearer the real one than the gap without."], "caution": "The crystal's structure or ground state is in some doubt; see the notes after the results.", "structure": {"cell": {"a": 5.884, "c": 11.841}, "sites": [["Tl", "2a", 0, 0, 0], ["Tl", "2c", 0, 0.5, 0.25], ["Cd", "2b", 0, 0, 0.5], ["Se", "8g", 0.2182, 0.2795, 0.6384]], "relaxed_in": "r²SCAN+rVV10", "starting_structure": "a calculated one from the Open Quantum Materials Database"}, "values": {"electron_mass_mₑ": 0.087, "electron_masses_by_direction_mₑ": {"in the ab plane": 0.076, "along c": 0.12}, "electron_density_of_states_mass_mₑ": 0.079, "effective_density_of_conduction_states_at_300_K_per_cm3": 5.6e+17, "conduction_bottom_at": "Γ", "distance_to_the_next_conduction_band_eV": 1.36, "hole_mass_mₑ": 0.6, "hole_masses_by_direction_mₑ": {"in the ab plane": 0.56, "along c": 0.7}, "hole_density_of_states_mass_mₑ": 1.3, "effective_density_of_valence_states_at_300_K_per_cm3": 3.7e+19, "valence_top_at": "Γ", "distance_to_the_next_valence_band_eV": 0.0}, "ground_state": {"method": "r²SCAN+rVV10", "program": "dft", "energy_above_hull_meV_per_atom": 42, "magnetic_order": "none"}, "notes_on_the_results": {"notes": ["Two bands meet at the valence top, to within 5 meV.", "The remaining notes are on the crystal's structure and ground state.", "In r²SCAN+rVV10, a gap as narrow as this crystal's is often half the real one, or less."]}, "run_times": {"this_property": ["r²SCAN+rVV10 single point with band energies (7 atoms, 128 k-points, bands at 39 k-points): 20 s on 4 vCPUs (Intel Xeon).", "r²SCAN+rVV10 single point with band energies, 5 runs (7 atoms, 128 k-points): from 10 s to 22 s (both of those: bands at 320 k-points) on 16 vCPUs (Intel Xeon), summing to 84 s.", "BoltzTraP2, band interpolation and Boltzmann transport (7 atoms, 4 bands, 692 irreducible k-points): 18 s on 4 vCPUs (AMD EPYC).", "Together these used 25 vCPU-minutes."]}}